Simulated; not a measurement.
{"formula": "YNi2Ga2", "space_group": "I4/mmm", "property": "orbital make-up of the electronic states", "method": {"name": "r²SCAN, with Löwdin's projections of the states", "program": "our DFT code", "known_error": "In our tests on 61 crystals, our DFT code and VASP agreed within 0.05 eV on a centre and 1 point on a share nine times in ten, but another choice of orbitals often changes a share by 10 to 60% of itself, and typically moves a centre by 0.1 eV, or by 0.3 for an early metal's d and 0.7 for a metal's p."}, "notes": ["Our DFT code projects the states on free atoms' orbitals, made orthogonal by Löwdin's method, and our own script averages over energy, so counts and shares are approximate.", "A shell's centre is the mean energy of the middle 80% of its filled states, over all its element's atoms, and its marks are the means around their 10% and 90% points. Its count includes its share of the bonds, so a formally empty shell has one too.", "Energies are from the Fermi level, and states are counted down to −12 eV, or −17 for Y 4d, Ga 4s and Ga 4p. A shell may have gaps between its marks, so its centre is a mean and needn't be a level. Weight in a distant band can pull a mark far out, and the centre too.", "Densities of states are of both spins, and are converged to about 5%, except beside narrow peaks and in dips. Those at the Fermi level are averaged over about 0.1 eV, so beside a steep edge they take in its tail.", "The rest of the states lies in shells that aren't named, such as most elements' outer s, or in no orbital, as between the atoms. Most metals' empty p shells aren't projected on, so their neighbours' counts and shares take in part of that weight.", "The d shell of Y is wide enough to take in part of the neighbours' states, so its weight in the filled states and at the Fermi level can be too high."], "caution": "The crystal's structure or ground state is in some doubt; see the notes after the results.", "values": {"filled_shells": {"Y 4d": {"electrons_per_atom": 2.1, "centre_eV": -2.46, "lower_mark_eV": -6.4, "upper_mark_eV": -0.3}, "Ni 3d": {"electrons_per_atom": 8.9, "centre_eV": -1.98, "lower_mark_eV": -3.1, "upper_mark_eV": -0.8}, "Ga 4s": {"electrons_per_atom": 1.1, "centre_eV": -6.85, "lower_mark_eV": -9.6, "upper_mark_eV": -2.7}, "Ga 4p": {"electrons_per_atom": 2.4, "centre_eV": -3.38, "lower_mark_eV": -7.6, "upper_mark_eV": -0.6}}, "states_at_the_fermi_level_per_eV_per_atom": 0.61, "mean_states_per_eV_per_atom_in_ranges_from_the_fermi_level": {"−1.5 to 0 eV": 0.92, "−0.3 to 0 eV": 0.67, "0 to 0.3 eV": 0.57, "0 to 1.5 eV": 0.48}, "shares_at_the_fermi_level_percent": {"Ni 3d": 39, "Ga 4p": 26, "Y 4d": 23, "Ga 4s": 3, "the rest": 8}, "states_at_the_fermi_level_per_eV_per_atom_of_its_element": {"Y 4d": 0.71, "Ni 3d": 0.6, "Ga 4s": 0.044, "Ga 4p": 0.4}}, "structure": {"cell": {"a": 4.032, "c": 9.854}, "sites": [["Y", "2a", 0, 0, 0], ["Ni", "4e", 0, 0, 0.3831], ["Ga", "4d", 0, 0.5, 0.25]], "relaxed_in": "r²SCAN", "starting_structure": "a calculated one from the Alexandria database"}, "ground_state": {"method": "r²SCAN", "program": "our DFT code", "energy_above_hull_meV_per_atom": 66, "magnetic_order": "none"}, "notes_on_the_results": {"notes": ["Within 1.5 eV of the Fermi level the density of states, per eV and atom and averaged over about 0.1 eV, is highest (2.72) at the lower end of that range. Within 1.5 eV of the Fermi level it is lowest (0.38) at +1.15 eV.", "The remaining notes are on the crystal's structure and ground state.", "Another structure of this formula, one from OQMD in space group P4/nmm, lies 44 meV per atom below the crystal."]}, "run_times": {"this_property": ["Our DFT code, r²SCAN single point with density of states (5 atoms, 10×10×10 k-mesh, 18×18×18 k-mesh for the density of states): 33 s on 4 vCPUs (AMD EPYC)."]}}